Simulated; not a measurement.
{"formula": "Mn3Ge", "space_group": "Pm-3m", "property": "dilute substitutional solute", "of": {"solute": "Ca"}, "method": {"name": "r²SCAN supercell, relaxed in a fixed cell and corrected for its strain", "program": "dft", "known_error": "In pure non-magnetic metals, plain r²SCAN missed 22 measured heats of solution by 0.13 eV on average and up to 0.5, 32 changes of volume by 0.6 Å³ and up to 3.8, with transition metals' the worst, and 18 bindings with a vacancy by 0.07 eV and up to 0.2, and all three heats at saturation were 0.3 to 0.7 eV too high; no compound was checked; no magnet was checked in this functional."}, "notes": ["One atom of Ca took the place of one of Mn or Ge in an antiferromagnetic supercell of 64 atoms that repeats every 10.7 Å, and the atoms were relaxed in the fixed cell. Each of three unlike sites was calculated.", "The remaining notes are on the crystal's structure and ground state.", "A real form can lie above another if it is made at high pressure or temperature. DFT can also misrank two forms, as r²SCAN puts rutile above anatase, and hcp Co above bcc.", "A non-collinear magnetic order, of which none was calculated, may be lower.", "r²SCAN can give a metal moments that are too large, or that the real one lacks, and can choose the wrong order.", "r²SCAN's large moments on Mn made several metals' volumes over 5% too large in our tests."], "caution": "The crystal's structure or ground state is in some doubt; see the notes after the results.", "structure": {"cell": {"a": 3.809}, "sites": [["Mn", "3c", 0, 0.5, 0.5], ["Ge", "1a", 0, 0, 0]], "relaxed_in": "r²SCAN", "starting_structure": "a calculated one from the Materials Project"}, "values": {"replaces": "Mn", "heat_of_solution_from_its_element_eV": 1.56, "chemical_potential_of_the_replaced_atom_for_that_heat_from_its_element_eV": -0.05, "heat_of_solution_at_saturation_eV": 3.09, "change_of_volume_Å3_per_solute_atom": 23.2}, "ground_state": {"method": "r²SCAN", "program": "dft", "energy_above_hull_meV_per_atom": 21, "magnetic_order": "antiferromagnetic"}, "notes_on_the_results": {"notes": ["Its heat of solution on Mn is 1.56 eV, counted from fcc Ca (space group Fm-3m). By these energies the host lies above a mixture of other phases, and so can't grow in equilibrium. The conditions that those would set stand in for its growth, with a chemical potential, counted from the element at 0 K, of −0.05 eV for Mn. The heat would be 1.92 eV on Mn and 2.96 eV on Ge. At saturation the heat on Mn is 3.09 eV, with chemical potentials, counted from the elements at 0 K, of −1.53 eV for Ca and −0.05 eV for Mn, in equilibrium with solid Mn₄Ge from our own calculations, solid Mn₅Ge₂ from the Materials Project and solid CaMn₂Ge₂ from the Materials Project. That heat depends on how stable solid Mn₄Ge really is, for which only a predicted structure was used. The higher the heat at saturation, the less dissolves. The host lies 21 meV per atom above its competing phases of other formulas, and is taken as level with them for the chemical potentials, which is a convention: setting them by the host and some of those phases could move a heat by many times that much.", "With the Ca on Mn, relaxing moves the nearest atoms: 4 Ge by 0.13 Å outwards on average; 8 Mn by 0.09 Å outwards on average. The Ca stays on the site, and as nearest neighbours has 8 Mn at 2.75 to 2.83 Å and 4 Ge at 2.79 to 2.83 Å. By the cell's stress and the host's bulk modulus, each atom of Ca would swell the crystal by 23.2 Å³, or 168% of a mean atom's volume. For the fixed cell's strain, 0.11 eV has been taken off its energy there. For a large misfit, larger cells changed the heats by up to 0.2 eV in our three tests, and may change them by more. The Ca itself has next to no moment. The cell has a net moment of 1.84 μB.", "On Mn the Ca would change the volume by +22.2 Å³, and has 8 Mn at 2.77 to 2.81 Å and 4 Ge at 2.85 Å. On Ge it would change the volume by +18.5 Å³, and has 12 Mn at 2.79 Å.", "No site between the atoms was calculated. Each cell was relaxed again after the Ca had been pushed 0.3 Å off its place, so that no symmetry could hold it. That gained no more than 0.02 eV. A lower form may still have been missed. Zero-point motion and the entropy of vibrations are left out.", "The remaining notes are on the crystal's structure and ground state.", "Another structure of this formula, one from our own calculations in space group I4/mmm, lies 15 meV per atom below the crystal.", "In its magnetic order, a distortion strains the crystal by up to 1.4% and shifts atoms by up to 0.07 Å, which is averaged out in the structure that is given."]}, "run_times": {"this_property": ["Choice of a supercell: 3 s on 16 vCPUs (AMD EPYC).", "r²SCAN single point, 6 runs (spin-polarised): from 14 s (8 atoms, 1,536 k-points) to 6.8 min (64 atoms, 192 k-points) on 16 vCPUs (AMD EPYC), summing to 18 min.", "r²SCAN relaxation in a fixed cell, 9 runs (64 atoms, 16 k-points, spin-polarised): from 84 s to 4.0 min (both of those: 6 steps) on 16 vCPUs (AMD EPYC), summing to 23 min.", "Together these used 11 vCPU-hours.", "Its runs, timed or not, include those on the perfect crystal, but not any shared ones behind its elements' energies and its competing phases."]}}